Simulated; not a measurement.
{"material": "ZrNi on 3C-SiC(001)", "family": "contacts to silicon carbide", "design": {"semiconductor": "3C-SiC", "face": "(001)", "contact": "ZrNi"}, "name": "ZrNi on 3C-SiC(001)", "semiconductor": "3C-SiC", "semiconductor_face": "(001)", "contact": "ZrNi", "contact_structure": "relaxed from COD 2310219", "contact_space_group": "Cmcm", "spin": "none, so any magnetic order is left out", "terminating_element": null, "segregated_element": null, "method": "Periodic cells of alternating semiconductor and contact, each with two interfaces and its own orientation of the contact, which takes the strain. The learned potential PET-MAD chose each cell's endings and arrangement. Our DFT code then relaxed all but the semiconductor's middle in r²SCAN (PAW, 480 eV). A barrier joins r²SCAN's Fermi level to the bulk's HSE06 band edges through the electrostatic potential in that middle, with spin–orbit coupling in the valence edge. It and the interface energy are means of the cell's two interfaces. The interface energy is against the bulk semiconductor and the strained contact, whose strain energy is the learned potential's, at the chemical potentials given, which are in the middle of any range that is left free, and against the pure element for any added atoms. That with no reservoir has each cell at the potentials that favour it least, of those that the two crystals allow. A relaxation has settled once its forces are under 0.12 eV/Å and the next step promises under 0.03 eV, or once they are under 0.35 eV/Å and two steps have gained under 0.03 eV.", "check_against_measurements": {"summary": "This method failed its comparison with measurements on such contacts. Against 8 published barriers of cleanly laid or reacted contacts on bare 6H-SiC, it was 0.39 eV off (root mean square), and 0.18 eV too high on average. Seven more, on oxygen-covered 3C-SiC, were 0.71 eV too low. Over all 15, the difference between two contacts was 0.51 eV off, which is worse than the 0.41 eV of predicting none, and had the right sign in only 12 of 23 pairs that differ by 0.2 eV or more. Most compounds, and interface energies, are unchecked. The calculated gaps are 0.11 to 0.14 eV under the measured ones in Hara's thesis (Kyoto University). So these values are this method's, and aren't known to be a real contact's.", "properties": {}}, "notes": ["with one cell, the barrier is that of the arrangement found, and another search could give a different one", "every interface is clean and at 0 K; the search lets the outer 3 to 4 Å of each crystal mix, which for a reactive metal can take up most or all of the contact, as that may be only 11 Å thick", "the search is short and can miss the lowest arrangement, and the barriers have no image lowering or band bending", "the k-mesh is shifted to leave out the zone's centre, so states at a band's very edge aren't sampled; a negative barrier means that the Fermi level lies in the band, and its size is rough", "VASP supplied the band edges' small steps from the k-mesh to the true extrema, and the spin–orbit shift"], "electron_barrier_eV": 0.43, "hole_barrier_eV": 1.79, "hse06_band_gap_eV": 2.22, "interface_energy_J_per_m2": 1.54, "interface_energy_with_no_reservoir_J_per_m2": 1.96, "values_are": "means over the cells", "cells_without_a_result": 0, "barrier_standard_error_eV": 0.27, "barrier_standard_error_is": "from the 0.27 eV by which such a contact's cells usually scatter", "chemical_potentials_against_the_elements_eV": {"Si": -0.36, "C": -0.36, "Zr": -0.46, "Ni": -0.46}, "cells": [{"contact_face": "(001)", "contact_strains_percent": [-0.7, -2.9], "area_angstrom2": 47.4, "formula": "C50Ni24Si57Zr24", "electron_barrier_eV": 0.43, "hole_barrier_eV": 1.79, "interface_energy_J_per_m2": 1.54, "rough_electron_barriers_at_the_semiconductors_upper_and_lower_faces_from_the_field_in_its_middle_eV": [0.33, 0.54], "k_mesh": [4, 4, 1], "largest_force_eV_per_angstrom": 0.105, "relaxation_settled": true, "thickest_mixed_layer_angstrom": 0.0, "contact_atoms": 48, "contact_atoms_over_3.6_angstrom_from_the_semiconductors": 32, "structure_from_the_learned_potential": {"lattice_angstrom": [[3.079, 6.157, 0.0], [-6.157, 3.079, 0.0], [-0.98, 3.395, 40.705]], "species": ["Zr", "Zr", "Zr", "Ni", "Ni", "Ni", "Zr", "Zr", "Zr", "Ni", "Ni", "Ni", "Si", "Si", "Si", "Si", "Si", "Si", "C", "C", "C", "C", "C", "Si", "Si", "Si", "Si", "Si", "C", "C", "C", "C", "C", "Si", "Si", "Si", "Si", "Si", "C", "C", "C", "C", "C", "Si", "Si", "Si", "Si", "Si", "C", "C", "C", "C", "C", "Si", "Si", "Si", "Si", "Si", "C", "C", "C", "C", "C", "Si", "Si", "Si", "Si", "Si", "C", "C", "C", "C", "C", "Si", "Si", "Si", "Si", "Si", "C", "C", "C", "C", "C", "Si", "Si", "Si", "Si", "Si", "C", "C", "C", "C", "C", "Si", "Si", "Si", "Si", "Si", "C", "C", "C", "C", "C", "Si", "Si", "Si", "Si", "Si", "C", "C", "C", "C", "C", "Si", "Si", "Si", "Si", "Si", "Si", "Ni", "Ni", "Zr", "Ni", "Zr", "Zr", "Ni", "Ni", "Ni", "Zr", "Zr", "Zr", "Ni", "Ni", "Ni", "Zr", "Zr", "Zr", "Zr", "Zr", "Zr", "Ni", "Ni", "Ni", "Ni", "Ni", "Ni", "Zr", "Zr", "Zr", "Zr", "Zr", "Zr", "Ni", "Ni", "Ni"], "cartesian_positions_angstrom": [[-3.529, 7.579, -16.904], [-0.445, 3.427, -16.803], [-3.476, 2.433, -16.785], [-2.791, 4.88, -16.774], [0.539, 6.023, -16.738], [-5.702, 3.955, -16.654], [-1.419, 6.112, -14.984], [-4.364, 5.148, -14.66], [-1.429, 0.97, -14.585], [0.488, 4.422, -14.532], [-1.957, 3.483, -14.433], [-4.628, 2.692, -14.319], [-3.494, 7.688, -14.228], [-0.237, 3.188, -12.692], [-3.159, 3.062, -12.555], [-0.214, 6.127, -12.516], [-5.912, 3.062, -12.471], [-2.706, 6.161, -12.464], [-0.016, 1.597, -11.527], [-3.095, 4.619, -11.441], [-0.032, 4.598, -11.429], [0.004, 7.693, -11.433], [-3.037, 7.698, -11.377], [-1.538, 1.541, -10.377], [-4.631, 4.66, -10.376], [1.534, 4.612, -10.371], [-1.549, 4.602, -10.326], [-1.511, 7.704, -10.3], [1.542, 6.158, -9.286], [-4.619, 3.113, -9.268], [1.531, 3.091, -9.265], [-1.542, 3.064, -9.26], [-1.537, 6.15, -9.245], [-0.003, 0.007, -8.177], [0.008, 6.156, -8.169], [-3.083, 6.16, -8.166], [-3.081, 3.088, -8.168], [-0.003, 3.079, -8.166], [-3.081, 7.703, -7.085], [-3.081, 1.543, -7.085], [-0.004, 1.54, -7.08], [0.003, 4.618, -7.079], [-3.079, 4.623, -7.078], [-1.541, 7.698, -5.992], [-1.542, 1.542, -5.989], [1.541, 4.619, -5.988], [-4.62, 4.618, -5.989], [-1.538, 4.622, -5.988], [-4.618, 3.079, -4.902], [1.539, 3.078, -4.901], [1.539, 6.159, -4.901], [-1.539, 3.081, -4.902], [-1.54, 6.16, -4.902], [0.0, 6.157, -3.81], [-3.079, 3.079, -3.81], [-3.079, 6.157, -3.81], [0.0, 0.0, -3.81], [0.0, 3.079, -3.81], [-3.079, 1.539, -2.721], [-3.079, 4.618, -2.721], [-3.079, 7.696, -2.721], [0.0, 1.539, -2.721], [0.0, 4.618, -2.721], [1.539, 4.618, -1.633], [-1.539, 1.539, -1.633], [-1.539, 4.618, -1.633], [-1.539, 7.696, -1.633], [-4.618, 4.618, -1.633], [1.539, 6.157, -0.544], [-1.539, 3.079, -0.544], [-1.539, 6.157, -0.544], [-4.618, 3.079, -0.544], [1.539, 3.079, -0.544], [-3.079, 6.157, 0.544], [0.0, 0.0, 0.544], [0.0, 3.079, 0.544], [0.0, 6.157, 0.544], [-3.079, 3.079, 0.544], [-3.079, 7.696, 1.633], [0.0, 1.539, 1.633], [0.0, 4.618, 1.633], [-3.079, 1.539, 1.633], [-3.079, 4.618, 1.633], [-1.539, 4.618, 2.721], [-1.539, 7.696, 2.721], [-4.618, 4.618, 2.721], [1.539, 4.618, 2.721], [-1.539, 1.539, 2.721], [-1.539, 6.157, 3.81], [-4.618, 3.079, 3.81], [1.539, 3.079, 3.81], [1.539, 6.157, 3.81], [-1.539, 3.079, 3.81], [0.002, 3.077, 4.902], [-0.003, 6.153, 4.899], [-3.078, 3.082, 4.895], [-3.079, 6.154, 4.896], [0.003, -0.0, 4.896], [-3.082, 1.543, 5.976], [-3.083, 7.691, 5.984], [0.02, 1.537, 5.996], [-3.079, 4.62, 5.999], [-0.011, 4.613, 6.007], [-1.535, 1.524, 7.046], [-1.543, 7.704, 7.056], [1.541, 4.611, 7.075], [-1.557, 4.616, 7.1], [-4.599, 4.618, 7.103], [1.555, 6.151, 8.131], [-1.564, 3.038, 8.148], [-1.528, 6.195, 8.167], [-4.63, 3.07, 8.183], [-4.605, 6.157, 8.203], [0.045, 6.112, 9.258], [-3.055, 6.381, 9.285], [-3.116, 2.814, 9.263], [-0.032, 3.079, 9.267], [-0.014, 0.081, 9.292], [-2.314, 4.506, 10.772], [-0.11, 4.605, 10.98], [-3.537, 8.226, 11.193], [-1.411, 1.599, 11.365], [-3.866, 3.167, 11.545], [-1.416, 6.886, 11.65], [-4.544, 5.785, 11.675], [-0.202, 2.754, 13.498], [-3.029, 1.777, 13.55], [-3.183, 6.948, 13.58], [-2.289, 4.306, 13.544], [0.816, 5.346, 13.57], [-5.4, 3.287, 13.631], [-0.561, 4.279, 15.611], [2.482, 5.305, 15.653], [-3.612, 3.27, 15.629], [-1.418, 6.858, 15.611], [-1.425, 1.737, 15.671], [-4.502, 5.837, 15.622], [-5.354, 3.273, 17.693], [-2.276, 4.304, 17.72], [0.798, 5.327, 17.715], [-0.047, 2.776, 17.712], [-3.132, 6.872, 17.705], [-3.144, 1.745, 17.714], [-0.551, 4.282, 19.786], [2.539, 5.328, 19.79], [-3.665, 3.253, 19.793], [-1.426, 6.865, 19.785], [-1.416, 1.734, 19.803], [-4.495, 5.829, 19.779], [-5.357, 3.27, 21.92], [-2.272, 4.305, 21.844], [0.797, 5.326, 21.844], [-0.004, 2.809, 21.88], [-3.14, 6.861, 21.854], [-3.181, 1.746, 21.862]]}, "structure_relaxed_in_r2scan": {"lattice_angstrom": [[3.079, 6.157, 0.0], [-6.157, 3.079, 0.0], [-0.979, 3.423, 40.675]], "species": ["Zr", "Zr", "Zr", "Ni", "Ni", "Ni", "Zr", "Zr", "Zr", "Ni", "Ni", "Ni", "Si", "Si", "Si", "Si", "Si", "Si", "C", "C", "C", "C", "C", "Si", "Si", "Si", "Si", "Si", "C", "C", "C", "C", "C", "Si", "Si", "Si", "Si", "Si", "C", "C", "C", "C", "C", "Si", "Si", "Si", "Si", "Si", "C", "C", "C", "C", "C", "Si", "Si", "Si", "Si", "Si", "C", "C", "C", "C", "C", "Si", "Si", "Si", "Si", "Si", "C", "C", "C", "C", "C", "Si", "Si", "Si", "Si", "Si", "C", "C", "C", "C", "C", "Si", "Si", "Si", "Si", "Si", "C", "C", "C", "C", "C", "Si", "Si", "Si", "Si", "Si", "C", "C", "C", "C", "C", "Si", "Si", "Si", "Si", "Si", "C", "C", "C", "C", "C", "Si", "Si", "Si", "Si", "Si", "Si", "Ni", "Ni", "Zr", "Ni", "Zr", "Zr", "Ni", "Ni", "Ni", "Zr", "Zr", "Zr", "Ni", "Ni", "Ni", "Zr", "Zr", "Zr", "Zr", "Zr", "Zr", "Ni", "Ni", "Ni", "Ni", "Ni", "Ni", "Zr", "Zr", "Zr", "Zr", "Zr", "Zr", "Ni", "Ni", "Ni"], "cartesian_positions_angstrom": [[-3.528, 7.55, -16.907], [-0.454, 3.422, -16.857], [-3.492, 2.416, -16.792], [-2.766, 4.842, -16.783], [0.525, 6.006, -16.784], [-5.728, 3.941, -16.703], [-1.393, 6.089, -14.97], [-4.367, 5.099, -14.666], [-1.465, 0.946, -14.592], [0.468, 4.307, -14.578], [-1.934, 3.498, -14.418], [-4.59, 2.623, -14.294], [-3.508, 7.644, -14.273], [-0.195, 3.172, -12.658], [-3.137, 3.062, -12.548], [-0.204, 6.165, -12.511], [-5.998, 3.072, -12.508], [-2.712, 6.15, -12.478], [-0.009, 1.6, -11.497], [-3.086, 4.612, -11.422], [-0.02, 4.614, -11.434], [-0.002, 7.711, -11.405], [-3.04, 7.701, -11.386], [-1.539, 1.545, -10.362], [-4.624, 4.663, -10.364], [1.54, 4.614, -10.373], [-1.539, 4.606, -10.326], [-1.526, 7.713, -10.303], [1.542, 6.159, -9.274], [-4.622, 3.113, -9.255], [1.535, 3.095, -9.255], [-1.537, 3.073, -9.247], [-1.536, 6.156, -9.242], [-0.004, 0.009, -8.173], [0.007, 6.158, -8.17], [-3.081, 6.164, -8.165], [-3.081, 3.091, -8.167], [0.001, 3.083, -8.165], [-3.079, 7.704, -7.078], [-3.081, 1.545, -7.08], [-0.002, 1.544, -7.076], [0.004, 4.622, -7.074], [-3.078, 4.625, -7.073], [-1.54, 7.699, -5.99], [-1.541, 1.544, -5.99], [1.54, 4.621, -5.988], [-4.619, 4.619, -5.988], [-1.538, 4.623, -5.988], [-4.618, 3.08, -4.898], [1.54, 3.08, -4.897], [1.539, 6.16, -4.898], [-1.54, 3.082, -4.898], [-1.539, 6.16, -4.897], [0.0, 6.157, -3.81], [-3.079, 3.079, -3.81], [-3.079, 6.157, -3.81], [0.0, 0.0, -3.81], [0.0, 3.079, -3.81], [-3.079, 1.539, -2.721], [-3.079, 4.618, -2.721], [-3.079, 7.696, -2.721], [0.0, 1.539, -2.721], [0.0, 4.618, -2.721], [1.539, 4.618, -1.633], [-1.539, 1.539, -1.633], [-1.539, 4.618, -1.633], [-1.539, 7.696, -1.633], [-4.618, 4.618, -1.633], [1.539, 6.157, -0.544], [-1.539, 3.079, -0.544], [-1.539, 6.157, -0.544], [-4.618, 3.079, -0.544], [1.539, 3.079, -0.544], [-3.079, 6.157, 0.544], [0.0, 0.0, 0.544], [0.0, 3.079, 0.544], [0.0, 6.157, 0.544], [-3.079, 3.079, 0.544], [-3.079, 7.696, 1.633], [0.0, 1.539, 1.633], [0.0, 4.618, 1.633], [-3.079, 1.539, 1.633], [-3.079, 4.618, 1.633], [-1.539, 4.618, 2.721], [-1.539, 7.696, 2.721], [-4.618, 4.618, 2.721], [1.539, 4.618, 2.721], [-1.539, 1.539, 2.721], [-1.539, 6.157, 3.81], [-4.618, 3.079, 3.81], [1.539, 3.079, 3.81], [1.539, 6.157, 3.81], [-1.539, 3.079, 3.81], [0.0, 3.078, 4.906], [-0.005, 6.155, 4.903], [-3.078, 3.082, 4.897], [-3.079, 6.157, 4.899], [0.002, 0.001, 4.899], [-3.085, 1.546, 5.977], [-3.085, 7.696, 5.983], [0.015, 1.537, 5.994], [-3.078, 4.619, 5.992], [-0.01, 4.615, 6.007], [-1.541, 1.528, 7.054], [-1.548, 7.711, 7.065], [1.539, 4.619, 7.082], [-1.559, 4.62, 7.103], [-4.597, 4.617, 7.099], [1.546, 6.16, 8.142], [-1.56, 3.045, 8.156], [-1.532, 6.197, 8.164], [-4.638, 3.08, 8.192], [-4.606, 6.154, 8.188], [0.037, 6.129, 9.274], [-3.059, 6.351, 9.278], [-3.124, 2.834, 9.27], [-0.017, 3.015, 9.277], [-0.024, 0.144, 9.31], [-2.299, 4.494, 10.799], [-0.088, 4.597, 10.973], [-3.5, 8.284, 11.238], [-1.394, 1.618, 11.427], [-3.833, 3.132, 11.554], [-1.406, 6.871, 11.654], [-4.506, 5.816, 11.686], [-0.179, 2.742, 13.503], [-3.026, 1.739, 13.557], [-3.162, 6.953, 13.575], [-2.291, 4.29, 13.544], [0.823, 5.318, 13.584], [-5.372, 3.283, 13.633], [-0.565, 4.27, 15.613], [2.48, 5.308, 15.65], [-3.6, 3.269, 15.622], [-1.416, 6.846, 15.605], [-1.432, 1.731, 15.678], [-4.496, 5.842, 15.627], [-5.353, 3.264, 17.678], [-2.278, 4.292, 17.704], [0.8, 5.323, 17.715], [-0.043, 2.756, 17.698], [-3.128, 6.859, 17.688], [-3.145, 1.723, 17.7], [-0.57, 4.294, 19.757], [2.536, 5.334, 19.768], [-3.671, 3.264, 19.763], [-1.431, 6.865, 19.75], [-1.425, 1.738, 19.773], [-4.502, 5.83, 19.741], [-5.369, 3.275, 21.865], [-2.278, 4.301, 21.799], [0.808, 5.326, 21.793], [-0.009, 2.802, 21.837], [-3.159, 6.843, 21.817], [-3.173, 1.744, 21.819]]}}], "notes_on_the_results": {"notes": ["the search could add or remove atoms at the chemical potentials given, as if from a reservoir, and the interface energy includes what that gained; had the two crystals been their only source, with pure elements left over, the same cells would give 1.96 J/m², or less if those elements reacted in turn"]}, "run_times": ["structure search with the learned potential PET-MAD (155 atoms): 633 s on 16 vCPUs (AMD EPYC).", "r²SCAN relaxation in our DFT code (155 atoms): 215 s on 16 vCPUs (Intel Xeon).", "r²SCAN single point in our DFT code (155 atoms): 1,378 s on 16 vCPUs (Intel Xeon)."]}